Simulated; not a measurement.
{"formula": "Lu5Ga3", "space_group": "P6_3/mcm", "property": "electric field gradients and quadrupole couplings", "method": {"name": "r²SCAN", "program": "dft", "known_error": "In our tests on 74 crystals, 83 quadrupole couplings of various elements lay typically 10% from the measured ones, and within 25% four times in five, though small ones can be far off."}, "notes": ["The gradients are for atoms at rest. Vzz is the tensor's principal value of largest size. A coupling is the size of eQVzz/h, for the isotope's tabulated quadrupole moment Q (Stone, IAEA, INDC(NDS)-0833, 2021). A site's number counts its element's sites in the structure's order.", "Spin–orbit coupling is left out, which can move the gradients at and beside Lu. In our tests it moved some heavy elements' by next to nothing, and Bi's in Bi₂Se₃ by over half.", "The remaining notes are on the crystal's structure and ground state.", "A real form can lie above another if it is made at high pressure or temperature. DFT can also misrank two forms, as r²SCAN puts rutile above anatase, and hcp Co above bcc."], "caution": "Some of these results are doubtful; see the notes after them.", "values": {"sites": {"Lu1": {"Vzz_1e21_V_per_m2": -5.63, "asymmetry": 0.0, "isotope": "175Lu", "quadrupole_coupling_size_MHz": 475, "highest_NQR_line_MHz": 102}, "Lu2": {"Vzz_1e21_V_per_m2": -14.3, "asymmetry": 0.07, "isotope": "175Lu", "quadrupole_coupling_size_MHz": 1206, "highest_NQR_line_MHz": 258}, "Ga": {"Vzz_1e21_V_per_m2": 8.84, "asymmetry": 0.2, "Vzz_axis": "along c", "isotope": "69Ga", "quadrupole_coupling_size_MHz": 36.6, "highest_NQR_line_MHz": 18.4}}}, "structure": {"cell": {"a": 8.385, "c": 6.261}, "sites": [["Lu", "4d", "1/3", "2/3", 0], ["Lu", "6g", 0.2441, 0, 0.25], ["Ga", "6g", 0.6009, 0, 0.25]], "relaxed_in": "r²SCAN", "starting_structure": "a calculated one from the Materials Project"}, "ground_state": {"method": "r²SCAN", "program": "dft", "energy_above_hull_meV_per_atom": 22, "magnetic_order": "none"}, "notes_on_the_results": {"notes": ["By Löwdin's projections, Ga's p orbital along the axis of Vzz holds 0.76 electrons, and the two across it 0.96 each on average. These counts move charge from anions to cations, so they compare only between sites with like neighbours, and to about 0.03 electron. In our tests an imbalance of under 0.2 electron followed the gradient poorly.", "At Lu1 and Lu2, a coarser mesh of k-points may change the gradient by up to a quarter, or by 0.04 × 10²¹ V/m² where it is small.", "The remaining notes are on the crystal's structure and ground state.", "Another structure of this formula, one built by analogy with a form of Ho₅Ga₃, in space group P4/ncc, lies 15 meV per atom below the crystal."]}, "run_times": {"this_property": ["r²SCAN single point with electric field gradients (16 atoms, 640 k-points): 31 s on 16 vCPUs (AMD EPYC).", "r²SCAN single point with electric field gradients (16 atoms, 288 k-points): 60 s on 4 vCPUs (AMD EPYC).", "r²SCAN single point (16 atoms, 288 k-points): 90 s on 4 vCPUs (AMD EPYC).", "Together these used 18 vCPU-minutes."]}}